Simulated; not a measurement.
{"material": "Cmcm LaRh(010) on P6₃/mmc Tb(10-10)", "family": "joints between two conductors", "design": {"substrate": "Tb", "film": "LaRh", "fit": 1}, "method": "One abrupt interface between two stoichiometric slabs in vacuum, at 0 K, with the film strained to the substrate. Indices are on the axes of each space group's standard setting. Each crystal was relaxed beforehand in r²SCAN+rVV10 in VASP. The learned potential PET-MAD ranked its faces and endings, and with D3 chose the arrangement, and but for magnetic metals and some other magnets set the film's thinning and inner displacements and each slab's far face, which DFT holds as they are. r²SCAN+rVV10 in our DFT code (PAW, 480 eV, dipole correction) relaxed up to 6 Å on each side of the interface, and the same atoms of each slab alone, for up to three pairs of endings. The values are those of the pair with the highest work of separation less the cost of its two cuts, which is the potential's less what the bare slabs gain in DFT.", "check_against_measurements": {"summary": "The works were compared with published values for 30 pairs. The 6 pairs of solid elements, whose values rest on estimated surface energies, were 0.27 J/m² off (root mean square), but the 24 of a metal on a carbide, nitride or boride, mostly measured as liquid drops and then raised by 28% (the median by which the solid metals' calculated surface energies exceed their liquids' measured surface tensions), were 1.3 J/m² too high on average, and their differences hardly beat predicting none (1.15 against 1.26 J/m²). The work functions of 41 faces, nearly all of elements, were 0.31 eV off, and 0.11 eV too low on average. Works between other compounds, and the distance, are unchecked. About a fifth of the library was added after this comparison: most of its magnets, ordered alloys and semimetals, every crystal of over 24 atoms, and those with Pr, Nd or a noble gas.", "properties": {"work of separation": {"bar": "missed, with an error in a change of 1.18 J/m², against a bar of 0.45 and 1.44 for predicting no change", "least_change_taken_as_resolved": "1.45 J/m²"}, "contact potential": {"bar": "missed, with an error in a change of 0.41 eV, against a bar of 0.30 and 0.82 for predicting no change", "least_change_taken_as_resolved": "0.45 eV"}}}, "known_limit": "Where our DFT code holds a lanthanide's 4f shell in the core, it uses pslibrary's PAW files with an added f projector. That projector was set by agreement with VASP, so a repeat in VASP isn't wholly independent.", "warnings": ["The 4f electrons of Tb are held in the core, as for a trivalent atom, by pslibrary's PAW files with an added f projector that was set by agreement with VASP.", "Nothing tests how far the two crystals would react in time, or whether this interface could be grown. Other faces, endings or oxygen contents can give very different values."], "caution": "Some of these results are doubtful; see the notes after them.", "substrate": {"formula": "Tb", "space_group": "P6_3/mmc", "lattice_lengths_A": [3.636, 3.636, 5.632], "face": "(10-10)", "cells_in_the_ending": 1, "outer_planes_before_relaxing": "Tb, Tb at 1.0 Å", "bare_work_function_eV": 3.4}, "film": {"formula": "LaRh", "space_group": "Cmcm", "lattice_lengths_A": [3.966, 11.513, 4.098], "face": "(010)", "cells_in_the_ending": 1, "outer_planes_before_relaxing": "La, Rh at 0.6 Å, Rh at 2.6 Å", "on_the_relaxed_bare_face": "each element's outermost atom lies at a depth of 0.0 Å for La and 0.7 Å for Rh", "note": "The lattice lengths are the unstrained crystal's, and the bare levels the strained film's.", "bare_work_function_eV": 2.64}, "fit": "4 cells of LaRh(010) on 3 of Tb(10-10), with [10-1] along [0001], in 61.4 Å² and 56 atoms; the film is strained by −0.5% and −5.0% in the plane and +4.4% along its normal", "values": {"work_of_separation_J_per_m2": 1.91, "shortest_distance_across_A": 2.67, "contact_potential_eV": -0.76}, "standard_errors": {}, "definitions": {"work_of_separation_J_per_m2": "The energy to part the interface into two relaxed slabs, with the film still strained.", "shortest_distance_across_A": "The shortest distance between an atom of the substrate and one of the film.", "contact_potential_eV": "The film's work function less the substrate's, on the bare faces that join."}, "search": ["the learned potential PET-MAD, with D3's dispersion, relaxed 32 placings, and has a work of separation of 2.19 J/m² for this one", "Tb ends, before relaxing and in one cell of its face, in Tb, Tb at 1.0 Å", "LaRh ends, before relaxing and in one cell of its face, in La, Rh at 0.6 Å, Rh at 2.6 Å", "the potential has no spin, and was given Y in place of Tb"], "other_endings": [], "bonding": "shortest distance across 2.67 Å (Rh–Tb, the film's atom first); contacts within 1.17 times their covalent radii and 0.7 Å of both atoms' shortest: Rh–Tb 16.3 per nm² at 2.67–2.95 Å, La–Tb 1.6 per nm² at 3.31 Å", "structure": {"cell_A": [[0.0, 5.632, 0.0], [-10.908, 0.0, 0.0], [0.0, 0.0, 35.84]], "symbols": "Tb Tb Tb Tb Tb Tb Tb Tb Tb Tb Tb Tb Tb Tb Tb Tb Tb Tb Tb Tb Tb Tb Tb Tb La Rh Rh La La Rh Rh La La Rh Rh La La Rh Rh La La Rh Rh La La Rh Rh La La Rh Rh La La Rh Rh La", "substrate_atoms": 24, "positions_from_the_learned_potential_A": [[-5.47, 4.22, 6.91], [-7.29, 1.4, 8.0], [-3.64, 4.22, 9.97], [-5.46, 1.41, 11.05], [-5.45, 4.24, 13.18], [-7.27, 1.45, 14.16], [-3.65, 4.24, 16.33], [-5.5, 1.5, 17.19], [-1.83, 4.22, 6.91], [-3.65, 1.4, 8.0], [-0.01, 4.22, 9.97], [-1.82, 1.41, 11.05], [-1.81, 4.21, 13.18], [-3.6, 1.41, 14.23], [-0.02, 4.18, 16.38], [-1.82, 1.34, 17.6], [-9.11, 4.22, 6.91], [-0.02, 1.4, 8.0], [-7.28, 4.22, 9.97], [-9.09, 1.41, 11.05], [-9.1, 4.23, 13.23], [-0.05, 1.38, 14.23], [-7.21, 4.35, 16.42], [-9.08, 1.51, 17.14], [-7.37, 0.83, 28.93], [-7.37, 3.65, 28.33], [-6.01, 5.06, 26.24], [-6.02, 2.24, 25.67], [-6.12, 5.17, 23.14], [-5.43, 2.85, 21.87], [-7.37, 0.3, 18.92], [-7.58, 3.18, 20.02], [-1.92, 0.83, 28.93], [-1.91, 3.65, 28.33], [-0.56, 5.06, 26.24], [-0.56, 2.24, 25.67], [-0.62, 5.1, 23.12], [-10.9, 2.74, 21.78], [-1.82, 0.96, 20.49], [-2.42, 3.74, 20.01], [-10.1, 3.65, 28.93], [-10.1, 0.83, 28.33], [-8.74, 2.25, 26.24], [-8.74, 5.06, 25.67], [-8.69, 2.14, 23.1], [-8.85, 4.91, 22.58], [-10.79, 2.79, 18.88], [-10.09, 0.06, 20.04], [-4.64, 3.65, 28.93], [-4.64, 0.83, 28.33], [-3.29, 2.25, 26.24], [-3.29, 5.06, 25.67], [-3.14, 2.18, 23.14], [-3.36, 4.98, 22.58], [-5.18, 3.87, 18.56], [-4.76, 0.66, 20.24]], "relaxed_positions_A": [[-5.47, 4.22, 6.91], [-7.29, 1.4, 8.0], [-3.64, 4.22, 9.97], [-5.46, 1.41, 11.05], [-5.45, 4.25, 13.15], [-7.28, 1.46, 14.08], [-3.62, 4.24, 16.27], [-5.48, 1.49, 17.11], [-1.83, 4.22, 6.91], [-3.65, 1.4, 8.0], [-0.01, 4.22, 9.97], [-1.82, 1.41, 11.05], [-1.81, 4.22, 13.15], [-3.6, 1.42, 14.17], [-0.03, 4.17, 16.37], [-1.85, 1.31, 17.57], [-9.11, 4.22, 6.91], [-0.02, 1.4, 8.0], [-7.28, 4.22, 9.97], [-9.09, 1.41, 11.05], [-9.11, 4.23, 13.21], [-0.07, 1.36, 14.21], [-7.19, 4.34, 16.31], [-9.1, 1.52, 17.05], [-7.38, 0.8, 29.11], [-7.38, 3.62, 28.51], [-6.02, 5.03, 26.42], [-6.02, 2.21, 25.86], [-6.09, 5.1, 23.27], [-5.43, 2.88, 21.74], [-7.4, 0.29, 18.69], [-7.58, 3.17, 19.96], [-1.92, 0.8, 29.11], [-1.92, 3.62, 28.51], [-0.57, 5.03, 26.42], [-0.57, 2.21, 25.86], [-0.6, 5.06, 23.17], [-10.86, 2.72, 21.77], [-1.78, 0.99, 20.51], [-2.41, 3.77, 19.97], [-10.11, 3.62, 29.11], [-10.1, 0.8, 28.51], [-8.75, 2.22, 26.42], [-8.75, 5.03, 25.86], [-8.74, 2.16, 23.21], [-8.8, 4.89, 22.68], [-10.8, 2.78, 18.86], [-10.08, 0.09, 20.02], [-4.65, 3.62, 29.11], [-4.65, 0.8, 28.51], [-3.29, 2.22, 26.42], [-3.3, 5.03, 25.86], [-3.18, 2.18, 23.2], [-3.36, 5.0, 22.64], [-5.2, 3.9, 18.41], [-4.83, 0.64, 20.25]], "largest_force_eV_per_A": 0.034}, "notes_on_the_results": {"warnings": ["The joined cell has rearranged, moving an atom of Rh in LaRh by 2.2 Å, and another search could end elsewhere.", "In the joined cell, through much of the slab of LaRh, some distances between neighbours have changed by about 0.8 Å beyond any strain, so it may no longer have the structure that is named."]}, "run_times": ["structure search with the learned potential PET-MAD and D3 (56 atoms): 80 s on 16 vCPUs (Intel Xeon).", "r²SCAN+rVV10 relaxation of a slab in our DFT code, 2 runs (24 to 56 atoms): 116 to 271 s each on 16 vCPUs (Intel Xeon).", "r²SCAN+rVV10 single point of a slab in our DFT code, 2 runs (24 to 56 atoms): 80 to 505 s each on 16 vCPUs (AMD EPYC, Intel Xeon).", "r²SCAN+rVV10 relaxation of a slab in our DFT code (32 atoms): 138 s on 16 vCPUs (Intel Xeon).", "r²SCAN+rVV10 single point of a slab in our DFT code (32 atoms): 225 s on 16 vCPUs (Intel Xeon)."]}